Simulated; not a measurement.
{"formula": "Sr2CuFeO6", "space_group": "Fm-3m", "property": "relaxed structure and formation energy", "method": {"name": "r²SCAN+U (U = 2.5 eV on Fe)", "program": "dft", "known_error": "On oxides and halides with a U in our tests, it missed measured formation enthalpies by 0.03 eV per atom and volumes by 1% on average. Its competing phases and elements may have used any of our builds. Put on one zero, their energies agreed within 0.13 meV per atom in nine of ten, but about one magnetic run in fifty ended in another state."}, "notes": ["A learned potential took the relaxation's first steps, and DFT finished it. No distortion of lower symmetry was looked for, except any that an order of spins or orbitals brings, so the crystal may be unstable against one.", "The hull is built from a list of measured and predicted phases of these elements, in the same method. Most of those were relaxed by a learned potential and then loosely by DFT, which in a few left the potential's cell as it was.", "The energies of the metals with a U, and of O₂, F₂ and Cl₂, each have a shift that is fitted to measured formation enthalpies.", "The states at the Fermi level are averaged over about 0.1 eV.", "The formation energy is relative to fcc Sr (ferromagnetic in r²SCAN, unlike the real metal; the moments lower that metal by about 8 meV per Sr atom), fcc Cu, Fe's fitted energy and O₂'s fitted energy.", "Our list of phases has no other structure of this formula, so none was compared.", "r²SCAN+U can choose the wrong magnetic order, or give one to a crystal that really has none."], "caution": "Some of these results are doubtful; see the notes after them.", "structure": {"cell": {"a": 7.671}, "sites": [["Sr", "8c", 0.25, 0.25, 0.25], ["Cu", "4a", 0, 0, 0], ["Fe", "4b", 0.5, 0.5, 0.5], ["O", "24e", 0.2514, 0, 0]], "relaxed_in": "r²SCAN+U (U = 2.5 eV on Fe)", "before_relaxation": {"source": "a calculated one from the Alexandria database", "space_group": "I4/m", "cell": {"a": 5.5, "c": 7.849}, "sites": [["Sr", "4d", 0, 0.5, 0.25], ["Cu", "2a", 0, 0, 0], ["Fe", "2b", 0, 0, 0.5], ["O", "4e", 0, 0, 0.2515], ["O", "8h", 0.2336, 0.2651, 0]]}}, "values": {"formation_energy_eV_per_atom": -1.915, "energy_above_hull_meV_per_atom": 75, "band_gap_eV": 0.0, "states_at_fermi_level_per_eV_per_atom": 0.36, "unenhanced_sommerfeld_coefficient_mJ_per_K2_per_mol_of_atoms": 0.84, "density_g_per_cm3": 5.75, "volume_Å3_per_atom": 11.28, "magnetic_order": "antiferromagnetic", "kind_of_order_is_decided_in_this_method": true, "net_moment_μB_per_formula_unit": 0.0, "dimensions_of_bonding": 3, "is_polar": false, "nearest_neighbours_Å": {"Fe–O": 1.91, "Cu–O": 1.93, "Sr–O": 2.71}, "neighbours": {"Sr": "12 O at 2.71 Å [SrO₁₂ cuboctahedron]", "Cu": "6 O at 1.93 Å [CuO₆ octahedron]", "Fe": "6 O at 1.91 Å [FeO₆ octahedron]", "O": "1 Fe at 1.91 Å, 1 Cu at 1.93 Å (Fe–O–Cu 180°) and 4 Sr at 2.71 Å"}, "shortest_distances_of_other_pairs_Å": {"Sr–Cu": 3.32, "Sr–Fe": 3.32, "Sr–Sr": 3.84, "Cu–Fe": 3.84}, "lowest_mixture_of_other_formulas": [{"formula": "SrFeO3", "space_group": "Pm-3m", "share_of_atoms": 0.5, "formation_energy_eV_per_atom": -2.236, "structure_is_from": "the Materials Project"}, {"formula": "SrCu2O4", "space_group": "I4_1/a", "share_of_atoms": 0.35, "formation_energy_eV_per_atom": -1.552, "structure_is_by_analogy": true}, {"formula": "SrO2", "space_group": "C2/c", "share_of_atoms": 0.15, "formation_energy_eV_per_atom": -2.196, "structure_is_from": "OQMD"}], "energy_above_that_mixture_meV_per_atom": 75}, "notes_on_the_results": {"notes": ["The crystal's relaxation began in space group I4/m with 10 atoms in the primitive cell, and ended within 0.03 Å of the higher symmetry of space group Fm-3m.", "Through its 12 O, Sr shares faces with 6 Sr, 4 Cu and 4 Fe, and corners with 12 Sr. Through its 6 O, Cu shares faces with 8 Sr, and corners with 6 Fe. Through its 6 O, Fe shares faces with 8 Sr, and corners with 6 Cu.", "The SrO₂ in the mixture lies 9 meV per atom below a measured form, which is in space group I4/mmm (COD 1010114).", "Occupations of the d shells' natural orbitals, out of 1 for each spin, with U = 2.5 eV on Fe: Fe, majority 1.00 × 3, 0.84 × 2 and minority 0.34 × 2, 0.17 × 3.", "The electrons with a U may settle in several states, and this is the lowest that a search found in this cell.", "The crystal comes out as a metal with its U, which suits insulators: a U favours moments, and an order of charges or orbitals that would open a gap can be missed."]}, "run_times": {"relaxation_and_ground_state": ["The learned potential PET-OMat, first guess at the structure, which DFT may not use (10 atoms): 10 s on 4 vCPUs (AMD EPYC).", "r²SCAN+U single point, 20 runs (spin-polarised): from 12 s (10 atoms, 75 k-points) to 29 s (20 atoms, 24 k-points, light settings) on 4 vCPUs (Intel Xeon), summing to 7.0 min.", "r²SCAN+U single point, 5 runs (spin-polarised, light settings): from 11 s (20 atoms, 108 k-points) to 46 s (40 atoms, 54 k-points) on 16 vCPUs (Intel Xeon), summing to 2.3 min.", "r²SCAN+U search for the lowest filling of the orbitals, 2 runs (spin-polarised, light settings): 20 s (20 atoms, 12 k-points) and 58 s (10 atoms, 3×3×3 k-mesh) on 4 vCPUs (Intel Xeon).", "r²SCAN+U relaxation, 5 runs (spin-polarised): from 23 s (10 atoms, 9×9×9 k-mesh, 4 steps) to 3.1 min (20 atoms, 450 k-points, 4 steps) on 16 vCPUs (Intel Xeon), summing to 6.9 min.", "r²SCAN+U single point (10 atoms, 6×6×6 k-mesh, light settings): 15 s on 4 vCPUs (Intel Xeon).", "r²SCAN+U single point with band energies (20 atoms, 450 k-points, bands at 436 k-points, spin-polarised): 3.5 min on 16 vCPUs (Intel Xeon).", "Together these used 4.0 vCPU-hours."]}}